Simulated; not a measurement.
{"formula": "PaCo5P2", "space_group": "Immm", "property": "magnetic ground state among collinear orders", "method": {"name": "r²SCAN", "program": "dft", "known_error": "On metals of V to Ni other than oxides and halides in our tests, it told rightly whether a magnet has a net moment or is an antiferromagnet in 82 of 96, made strong magnets' net moments 14% too large on average, and gave moments to 13 of 22 that have no magnetic order. Its competing phases and elements may have used any of our builds. Put on one zero, their energies agreed within 0.13 meV per atom in nine of ten, but about one magnetic run in fifty ended in another state."}, "notes": ["The moments are spins alone, and a site's is that within a sphere whose radius is about 0.4 of its atom's shortest bond.", "A label such as Co1 counts that element's sites, in the structure's order.", "The values with spin–orbit coupling rest on a further run, with no atom moved and the spins started along c. All the others leave it out.", "The polarisation is averaged over about 0.1 eV.", "Moments that are too large can reverse the polarisation's sign, as they do in iron.", "Few compounds of Pa have been made, so a missing competing phase is likelier than usual.", "r²SCAN puts the magnetic metals Cr, Fe and Co too low in energy beside many of their compounds, so one that has been made can seem unstable, most of all where that element is among its competing phases.", "In our tests r²SCAN made most magnetic metals' net moments too large, a few by over half. A weak moment can be several times too large, and even a large one may not be real.", "DFT can miss strong correlation in the 5f bands of protactinium, so the real states at the Fermi level may be quite different."], "caution": "Some of these results are doubtful; see the notes after them.", "values": {"magnetic_order": "ferrimagnetic", "kind_of_order_is_decided_in_this_method": false, "net_moment_μB_per_formula_unit": 0.87, "magnetisation_T": 0.1, "site_moments_μB": {"Pa": -0.19, "Co1": 0.25, "Co2": 0.28}, "spin_polarisation_at_fermi_level_percent": 16, "with_spin_orbit": {"sizes_of_spin_moments_μB": {"Pa": 0.18, "Co": 0.28}, "net_spin_moment_μB_per_formula_unit": 0.91}, "without_it_on_the_same_k_points": {"sizes_of_spin_moments_μB": {"Pa": 0.2, "Co": 0.28}, "net_spin_moment_μB_per_formula_unit": 0.91}, "list_of_orders": [{"order": "the ground state's order (spins opposed in all of the Co2–Pa pairs at 2.91 Å and none of the Co1–Co1 pairs at 5.67 Å)", "energy_meV_per_magnetic_atom": 0}, {"order": "spins opposed in all of the Co1–Co1 pairs at 5.67 Å (0.1 μB on Pa and 0.3 μB on only 1/5 of the Co)", "energy_meV_per_magnetic_atom": 1.7}, {"order": "no moments", "energy_meV_per_magnetic_atom": 2.0}]}, "structure": {"cell": {"a": 3.589, "b": 6.246, "c": 8.77}, "sites": [["Pa", "2a", 0, 0, 0], ["Co", "2d", 0.5, 0, 0.5], ["Co", "8l", 0, 0.1951, 0.3539], ["P", "4j", 0.5, 0, 0.2593]], "relaxed_in": "r²SCAN", "starting_structure": "a calculated one from the Open Quantum Materials Database"}, "ground_state": {"method": "r²SCAN", "program": "dft", "energy_above_hull_meV_per_atom": 72}, "notes_on_the_results": {"notes": ["By their coarse meshes of k-points, the list's energies can be several meV off.", "The magnetic order is undecided, since the lowest states are too close to rank with confidence. One of them has opposed spins and no net moment, and the values are for another. Spins are parallel out to 2.65 Å, and opposed in all of the Co2–Pa pairs at 2.91 Å and in all of the Co1–Pa pairs at 3.12 Å. DFT often gives a metal weak moments that the real one lacks, so this one's may not be real.", "This is the lowest state found from 23 collinear starts. The list's distances and energies, per Pa or Co atom, are from rougher runs with fewer k-points, on the structure relaxed from parallel spins. Some spins of a parallel start turned over by themselves, so there is no relaxed parallel state to compare with."]}}